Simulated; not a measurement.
{"formula": "SrSiO3", "space_group": "C2/c", "property": "core-level binding energy in X-ray photoemission", "of": {"line": "Sr 3d5/2"}, "method": {"name": "HSE06 without the valence electrons' spin–orbit coupling, with a core electron taken out of one atom in a supercell of 90 atoms, and the valence electrons relaxed (ΔSCF)", "program": "dft", "known_error": "In our tests without moments, this calculation in HSE06 put 15 measured lines of elements past Ti too low by 0.4 to 2.8 eV, so only differences between one element's crystals should be set against measurements."}, "notes": ["The hole leaves the supercell charged. The DFT code adds 0.71 eV for its periodic images, with the electrons' permittivity of 2.6 to 2.7 that it gives in r²SCAN.", "Counted from the valence band's top, an energy tells as much of that top as of the atom's charge, and a spectrum that is counted from the Fermi level would lie higher.", "The sites of Sr are numbered as the structure lists them, and a value without a site is the mean over its atoms.", "The energies are the calculation's own, with no measured line to set their scale. In the supercell, the DFT code's search for a lower state of the electrons was off. Satellites, vibrations and surfaces are left out.", "The remaining notes are on the crystal's structure and ground state.", "The gap in r²SCAN is typically 20 to 30% too narrow, by our tests."], "values": {"binding_energy_from_the_valence_band_top_eV": 129.29, "binding_energy_from_the_valence_band_top_by_site_eV": {"Sr1": 129.34, "Sr2": 129.27}, "counted_from": "the valence band's top"}, "structure": {"cell": {"a": 12.347, "b": 7.153, "c": 10.89, "beta": 111.61}, "sites": [["Sr", "4c", 0.25, 0.25, 0], ["Sr", "8f", 0.0868, 0.2404, 0.4991], ["Si", "4e", 0, 0.8315, 0.25], ["Si", "8f", 0.1239, 0.4579, 0.2462], ["O", "4e", 0, 0.3686, 0.25], ["O", "8f", 0.0472, 0.0655, 0.8893], ["O", "8f", 0.1067, 0.3105, 0.7482], ["O", "8f", 0.127, 0.4079, 0.1049], ["O", "8f", 0.2224, 0.4058, 0.3846]], "relaxed_in": "r²SCAN", "starting_structure": "a measured one from the Crystallography Open Database"}, "ground_state": {"method": "r²SCAN", "program": "dft", "energy_above_hull_meV_per_atom": 0, "magnetic_order": "none"}, "notes_on_the_results": {"notes": ["The same calculation in plain r²SCAN gives a mean of 131.42 eV. Part of that difference is the core's own, and alike in all of the element's crystals."]}, "run_times": {"this_property": ["HSE06 single point (30 atoms, 15 k-points): 4.7 min on 16 vCPUs (Intel Xeon).", "r²SCAN DFPT permittivity and Born charges with their ground state (30 atoms, 24 k-points): 36 s on one H100 GPU.", "pydefect, image-charge correction: 2 s on 4 vCPUs (AMD EPYC).", "HSE06 ΔSCF core-level binding energy from a ground state and a spin-polarised core-hole run, 2 runs (90 atoms, 5 k-points): 26 to 54 min each on 32 vCPUs (AMD EPYC).", "r²SCAN single point (30 atoms, 15 k-points): 5 s on 4 vCPUs (AMD EPYC).", "r²SCAN ΔSCF core-level binding energy from a ground state and a spin-polarised core-hole run, 2 runs (90 atoms, 5 k-points): 38 to 57 s each on 16 vCPUs (AMD EPYC).", "Together these used 44 vCPU-hours and 36 s of an H100."]}}